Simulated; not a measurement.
{"property": "capture of carriers at a defect's level", "host": "hexagonal La₂O₃", "formula": "La2O3", "space_group": "P-3m1", "defect": "C on a site of La", "symbol": "C_La", "level": "(-2/-3)", "method": "Every value is calculated by DFT, and not measured, in our plane-wave PAW DFT code. Each is under its method's name: the screened hybrid HSE06; DD-r²SCAN, which is r²SCAN with a share of 1/ε∞ = 0.225 of unscreened exact exchange; the middle-range hybrid HISS; or plain r²SCAN, whose gap is too narrow. The cell has 120 sites, on r²SCAN's lattice, with one mean-value k-point and smooth cutoffs centred on 510 eV (HSE06 and HISS) and 540 eV (DD-r²SCAN and r²SCAN). Each charge's start came from a search of many sites, shapes and spins in r²SCAN and HSE06, on an earlier build. HSE06 relaxed those starts. To find two states that a downhill path joins, one charge's structure is then given the other charge and relaxed. Each method relaxed both states at those spins, and followed each along the line through the minima, with closed shells kept unpolarised. Lower electronic states were searched for at both minima's structures, and not at the other points. The points take a looser SCF tolerance than the default, which moved a test's energy by under 0.2 meV. Where the carrier leaves its orbital on the defect, the difference of the two curves is extended as a straight line. Levels have Kumagai and Oba's correction (Phys. Rev. B 89, 195205), and count from that method's own band edges. The ions beyond the cell are added, as a second vibration that a point charge displaces, to the relaxation energies, Huang–Rhys factors, light, barriers and cross-sections. Cross-sections follow Alkauskas, Yan and Van de Walle (Phys. Rev. B 90, 075202), on each method's anharmonic curves. All take HSE06's electron–phonon coupling with the bands within 26 meV of the edge, uncorrected for the cell's charge, and a point charge's Sommerfeld factor at HSE06's harmonic mean mass. That analysis is by our own code. There is no spin–orbit coupling, dispersion term, vibrational entropy or narrowing of the gap by vibrations.", "lab_check": {"result": "This kind missed most of the marks that were set before it was compared with measurements. Only its levels passed. The figures are HSE06's, mostly for Si, Ge and GaN, and no gate oxide or silicon nitride was checked.", "levels": "Passed in HSE06 and DD-r²SCAN, and missed in the other two. 55 of 57 were found, and missed by 0.13 eV on average (10% of the gap), and by up to 0.67. DD-r²SCAN's missed by 0.13, HISS's by 0.18 and r²SCAN's by 0.28. Differences within a host missed by 0.14 eV, which is 90% of their mean size, though those over 0.2 eV had the right sign in 93% of pairs. The only three in oxides (Ga₂O₃ and ZnO) were all about 0.4 eV too shallow (34 to 71% of their depth). HSE06's gaps of GaN and AlN are 8% too narrow, and the other hybrids' 5 to 16% too wide. Oxides' gaps may be further off.", "relaxation_energies": "Missed. 20 were too large by 0.17 eV on average (53% of the measured mean), as an offset and not a factor, and the other hybrids' were larger still. In GaN about 0.07 eV of that comes from how the measured ones are defined. Changes within a host were good to 28%, and those over 0.1 eV had the right sign in 96% of pairs. Ten phonon energies were 37% too low, largely as they leave out the ions beyond the cell.", "light": "Missed. All 16 energies were too low, by 0.45 eV on average (17%; DD-r²SCAN's missed by 12% and HISS's by 11%) and by up to 1.3 in ZnO, though changes over 0.2 eV within a host all had the right sign. Ten widths in GaN were within 11% on average, but their order was unreliable.", "cross_sections": "Missed badly. 30 of 44 got a value. The 16 that release under three times their relaxation energy were off by a median factor of 10, and by up to 10⁵. The other 14 were off by a median factor of about 6,000, and by up to 10¹⁰ or more, nearly all too low, as were all 7 at attractive centres.", "barriers": "Missed. The cross-sections' own had a value for only 11, which missed by 0.02 eV on average, or as much as their size. Of the 16 classical barriers on the curves, 8 were under 0.1 eV, and the rest were 0.12 to 2.3 eV. So a high barrier or a small cross-section here doesn't show that the real capture is slow."}, "known_error": "A random sample, of 69 levels of 25 defects, was repeated in HSE06 in a cell about twice as large, at one k-point. In gaps over 2 eV the levels moved by 0.3% of the gap on average, the relaxation energies by 1.5% of their mean and the barriers by 5% of theirs. In narrower gaps those were 1.3%, 7% and 27%, the last mostly in a few cases. Cross-sections typically moved under twofold, but at worst by over 10⁵ (in Ge). By the later, fuller set of those repeats, about one in nine distances between the minima, and one in seven Huang–Rhys factors, moved by 10% or more. Searching 26 crossings in all coordinates changed their barriers by about 20% of their mean, and lowered 5 by over 0.1 eV. In a small cell, VASP's HSE06 repeated 172 sums of the two relaxation energies to 0.3% of their mean in the wider gaps, and to 0.5% in the narrower. In one more it ended in another electronic state, and was 55% higher. A barrier that rests on an extended curve is rough. Searching 61 defects again, with three times the random moves, found a lower state at 7 of their 183 stable charges (4%).", "definitions": "Q is the mass-weighted distance along the straight line from the higher charge's minimum (x = 0) to the lower's (x = 1). A charge's relaxation energy is its energy at the other's structure above its own minimum. Its phonon energy is from the cell's curvature along Q about that minimum, and its Huang–Rhys factor counts the phonons in its relaxation. A barrier on the curves is the least classical energy at which the two states meet, with the carrier at its band's edge. Tunnelling or a crossing off the line can make a real activation energy far lower, and a repulsive centre's field adds to it. Marcus's is (released − λ)²/4λ, for the mean relaxation energy λ, where the two are within twofold. A capture is inverted if it releases more than the final charge's relaxation energy. Light's energies are vertical ones, between the level and that band's edge. They're given where they lie in the gap and both charges keep the carrier on the defect, and don't show that it glows. A width is at half height, for a Gaussian. It takes one vibration along the line for all those in the cell, and so is narrower than they would give wherever soft and stiff ones both take part. A cross-section is for direct capture by many phonons alone, into one final structure, and is the coefficient over √(3kT/m), with the density-of-states mass. It leaves out capture through excited or hydrogen-like states, other vibrations, Auger capture and light, so a real one can be far larger. The carrier is taken to be in its band, though many oxides trap holes by themselves. A host's atom between the sites, with an empty site beside it, has sometimes just swung aside by about 1 Å, with its bonds whole. A small v is a vacancy.", "notes_with_values_in_HSE06_unless_they_name_another_method": ["In this host HSE06 traps a hole with no defect, about 0.29 eV from its band's edge. So a defect binds one only by as much as its level is deeper than that.", "Some of these results are doubtful; see the notes after them."], "band_gap_eV": {"HSE06": 5.24, "DD-r²SCAN": 6.03, "HISS": 5.89, "r²SCAN": 4.23}, "level_above_valence_band_eV": {"HSE06": 3.49, "DD-r²SCAN": 3.92, "HISS": 4.05, "r²SCAN": 2.76}, "distance_between_the_minima_u½Å": {"HSE06": 5.0, "DD-r²SCAN": 5.0, "HISS": 5.11, "r²SCAN": 4.66}, "longest_move_of_an_atom_Å": {"HSE06": 0.64, "DD-r²SCAN": 0.67, "HISS": 0.72, "r²SCAN": 0.57}, "part_of_each_relaxation_energy_from_ions_beyond_the_cell_eV": 0.31, "states": [{"charge": -2, "net_spin_μB": 1, "structure_in_HSE06": "One O lies between the sites, with 1 C at 1.19 Å, 5 O at 2.69 to 3.29 Å and 4 La at 2.80 to 3.41 Å. One C lies on a 6-fold site of O, with 1 O at 1.19 Å and 5 La at 2.82 to 2.94 Å. A 7-fold site of La is empty, 1.62 Å from the O and 2.66 Å from the C. Those two atoms are 1.19 Å apart. Of the host's other atoms, these have drawn together: O–La from 3.68 to 2.61 Å.", "relaxation_energy_eV": {"HSE06": 1.3, "DD-r²SCAN": 1.36, "HISS": 1.4, "r²SCAN": 1.19}, "phonon_energy_meV": {"HSE06": 25, "DD-r²SCAN": 26, "HISS": 30, "r²SCAN": 22}, "Huang_Rhys_factor": {"HSE06": 45.0, "DD-r²SCAN": 45.0, "HISS": 41.0, "r²SCAN": 46.0}}, {"charge": -3, "net_spin_μB": 2, "structure_in_HSE06": "One O lies between the sites, with 1 C at 1.26 Å, 4 La at 2.61 to 3.29 Å and 3 O at 2.69 to 3.16 Å. One C lies on a 6-fold site of O, with 1 O at 1.26 Å and 5 La at 2.60 to 2.86 Å. A 7-fold site of La is empty, 1.87 Å from the O and 2.97 Å from the C. Those two atoms are 1.26 Å apart. Of the host's other atoms, these have drawn together: O–La from 3.68 to 2.62 Å.", "relaxation_energy_eV": {"HSE06": 1.21, "DD-r²SCAN": 1.25, "HISS": 1.31, "r²SCAN": 1.09}, "phonon_energy_meV": {"HSE06": 33, "DD-r²SCAN": 35, "HISS": 39, "r²SCAN": 30}, "Huang_Rhys_factor": {"HSE06": 32.0, "DD-r²SCAN": 32.0, "HISS": 31.0, "r²SCAN": 31.0}}], "electron_capture": {"reaction": "C_La(-2) + e⁻ → C_La(-3)", "centre": "repulsive", "energy_released_eV": {"HSE06": 1.75, "DD-r²SCAN": 2.11, "HISS": 1.84, "r²SCAN": 1.47}, "barrier_on_the_curves_eV": {"HSE06": "not found, as the level stops moving", "DD-r²SCAN": "not found, as the level stops moving", "HISS": "not found, as the level stops moving"}, "Marcus's_barrier_eV": {"HSE06": 0.05, "DD-r²SCAN": 0.13, "HISS": 0.04, "r²SCAN": 0.02}, "emitted_light_eV": {"HSE06": 0.53, "DD-r²SCAN": 0.86, "HISS": 0.52, "r²SCAN": 0.38}, "absorbed_light_that_frees_the_carrier_eV": {"HSE06": 3.05, "DD-r²SCAN": 3.47, "HISS": 3.24, "r²SCAN": 2.66}, "doubts_on_the_cross_section": "The coupling was taken at a minimum beyond the stretch over which the curves follow one orbital, so it may be another orbital's.", "direct_multiphonon_cross_section_at_300_K_cm²": {"r²SCAN": 1e-17}, "in_HSE06": {"coupling_eV_per_u½Å": 0.021, "coupling_taken_at": "C_La(-3)", "Sommerfeld_factor_at_300_K": 0.0037}}, "hole_capture": {"reaction": "C_La(-3) + h⁺ → C_La(-2)", "centre": "attractive", "energy_released_eV": {"HSE06": 3.49, "DD-r²SCAN": 3.92, "HISS": 4.05, "r²SCAN": 2.76}, "barrier_rests_on_an_extended_curve_in": "HSE06, DD-r²SCAN, HISS and r²SCAN", "Marcus's_barrier_eV": {"HSE06": 0.99, "DD-r²SCAN": 1.32, "HISS": 1.34, "r²SCAN": 0.58}, "emitted_light_eV": {"HSE06": 2.19, "DD-r²SCAN": 2.57, "HISS": 2.66, "r²SCAN": 1.57}, "absorbed_light_that_frees_the_carrier_eV": {"HSE06": 4.7, "DD-r²SCAN": 5.17, "HISS": 5.37, "r²SCAN": 3.84}, "doubts_on_the_cross_section": "An attractive centre often captures much faster through its hydrogen-like states.", "direct_multiphonon_cross_section_at_300_K_cm²": {"HSE06": "under 1e-24", "DD-r²SCAN": "under 1e-24", "HISS": "under 1e-24", "r²SCAN": 6.9e-21}, "in_HSE06": {"coupling_eV_per_u½Å": 0.014, "coupling_taken_at": "C_La(-2)", "Sommerfeld_factor_at_300_K": 25.0}}, "agreement_between_methods": {"the_level_lies": {"in the gap's upper half": "HSE06, DD-r²SCAN, HISS and r²SCAN"}, "the_electron's_capture_is": {"inverted": "HSE06, DD-r²SCAN, HISS and r²SCAN"}, "the_hole's_capture_is": {"inverted": "HSE06, DD-r²SCAN, HISS and r²SCAN"}, "range_of_λ_among_the_hybrids_as_percent_of_its_mean": 8}, "atoms_in_HSE06": {"orbital_that_takes_the_carrier": "By Löwdin's projections at x = 0.5 and one k-point, which can make like atoms differ, it has 40% on C1 (mostly p), 22% on O1 (mostly p), 7% on La5 (mostly d) and 6% on La1 (mostly d), and 1% on the half of the atoms that is furthest from the defect.", "bonds_and_near_distances_that_change_most_Å_from_-2_to_-3": ["O1–La3 3.413 → 2.647", "La1–O1 2.799 → 3.230", "La5–C1 2.916 → 2.597", "La1–C1 2.945 → 2.753", "O1–La2 2.800 → 2.613", "O8–La2 2.642 → 2.817"], "columns": "atom | place at x = 0, in Å from the defect's middle | move to x = 1, in Å | moments at x = 0 and 1, in μB | Bader charges likewise", "nearest_atoms": ["C1 | 0.00 -1.15 -0.52 | 0.08 -0.21 -0.27 | 0.42 0.81 | 0.44 -0.09", "O1 | 0.00 0.02 -0.33 | -0.44 -0.43 0.20 | 0.26 0.45 | -1.20 -1.25", "O2 | 0.00 3.50 1.59 | 0.00 0.02 0.02 | 0.00 0.00 | -1.37 -1.37", "O3 | 2.16 -0.19 1.66 | 0.00 0.03 -0.01 | 0.00 0.00 | -1.36 -1.36", "O4 | -2.16 -0.19 1.66 | -0.14 0.03 0.13 | 0.00 0.01 | -1.36 -1.34", "O5 | 0.00 1.05 -2.82 | 0.00 0.02 0.03 | 0.00 0.01 | -1.39 -1.40", "La3 | -2.07 -2.36 0.97 | 0.09 0.11 0.00 | 0.07 0.09 | 2.08 2.10", "La4 | 2.07 -2.36 0.97 | -0.07 0.04 -0.01 | 0.07 0.12 | 2.08 2.08", "La5 | 0.00 -3.53 -2.21 | 0.03 0.03 -0.05 | 0.03 0.14 | 2.11 2.08", "O6 | 0.00 -3.42 1.50 | 0.00 -0.03 0.08 | 0.00 0.02 | -1.41 -1.41", "O7 | 2.27 2.35 -0.84 | -0.03 0.04 0.04 | 0.00 0.00 | -1.45 -1.45", "O8 | -2.27 2.35 -0.84 | 0.01 0.08 0.07 | 0.00 0.00 | -1.45 -1.45"]}, "curves_in_HSE06": {"columns": "x | Q in u½Å | the cell's energy in eV above its own minimum, of C_La(-2) | of C_La(-3). Brackets mark a point that the curve leaves out, as one charge's electrons are changing their state there or before it, and a dash one that wasn't obtained.", "points": ["-0.90 | -4.47 | 2.567 | 3.234", "-0.67 | -3.36 | 1.397 | 2.195", "-0.47 | -2.33 | 0.614 | 1.512", "-0.34 | -1.72 | 0.307 | 1.242", "0.00 | 0.00 | 0.000 | 0.904", "0.17 | 0.83 | 0.038 | 0.825", "0.33 | 1.67 | 0.117 | 0.704", "0.50 | 2.50 | 0.213 | 0.513", "0.67 | 3.33 | 0.353 | 0.283", "0.83 | 4.16 | 0.598 | 0.084", "1.00 | 5.00 | (0.995) | 0.000", "1.22 | 6.12 | (1.837) | 0.193", "1.39 | 6.94 | (2.751) | 0.618", "1.57 | 7.86 | (4.044) | 1.417", "1.76 | 8.78 | (5.604) | 2.628"]}, "host_crystal": {"primitive_cell_Å": ["3.9352 0.0000 0.0000", "-1.9676 3.4080 0.0000", "0.0000 0.0000 6.1270"], "supercell_matrix": [[2, 4, 0], [2, -2, 0], [-1, -2, -2]], "nearest_image_Å": 13.6, "means_over_directions_in_r²SCAN": {"optical_permittivity": 4.45, "static_permittivity": 26.2, "mean_longitudinal_optical_phonon_meV": 64}, "masses_of_one_band_and_valley_in_HSE06": {"electron": {"density_of_states": 1.0, "harmonic_mean": 1.0}, "hole": {"density_of_states": 2.3, "harmonic_mean": 1.9}}}, "notes_on_the_results": {"notes_with_values_in_HSE06_unless_they_name_another_method": ["This C_La(-2) lies 0.08 eV above the lowest that was found at that charge, and so is metastable. The level between the two charges' lowest states is at 3.57 eV from the valence band's edge.", "C_La(-2) is never the lowest charge (a negative U), by at least 0.44 eV: +1 and -3 are equal at 4.01 eV from the valence band's edge.", "The search for starts, in HSE06 or r²SCAN, met a state a little under its own lowest C_La(-2), at this charge or another, in which the host had rearranged further or another defect had formed. That state wasn't taken as a start.", "The search for starts, in HSE06 or r²SCAN, met a state a little under its own lowest C_La(-3), at this charge or another, in which the host had rearranged further or another defect had formed. That state wasn't taken as a start.", "In HSE06, DD-r²SCAN and HISS the level stops moving along the line before it reaches the conduction band. An excited state, which an extended curve may follow, or other motions could still take it there, so this doesn't show that electrons are captured slowly.", "In HSE06, DD-r²SCAN, HISS and r²SCAN the carrier changes its orbital on the defect between the minima. The curves keep to one orbital, so barriers beyond that change are less sure.", "In HSE06, DD-r²SCAN and HISS an atom moves by over 0.6 Å, so one straight vibration describes the change only roughly."]}, "run_times": ["HSE06 relaxation and search for lower electronic states in our DFT code, 4 runs (120 atoms): 24 to 53 s each on one H100.", "HSE06 in our DFT code: both charges' relaxations, the points of both curves, and the searches for lower electronic states (120 atoms): 279 s on one H100.", "HSE06 relaxation of the perfect supercell, and band edges in the primitive cell, in our DFT code (120 atoms): 19 s on one H200.", "HSE06 electron–phonon couplings with the band edges in our DFT code (120 atoms): 259 s on one H100.", "DD-r²SCAN in our DFT code: both charges' relaxations, the points of both curves, and the searches for lower electronic states (120 atoms): 346 s on one H100.", "DD-r²SCAN relaxation of the perfect supercell, and band edges in the primitive cell, in our DFT code (120 atoms): 19 s on one H200.", "HISS in our DFT code: both charges' relaxations, the points of both curves, and the searches for lower electronic states (120 atoms): 320 s on one H100.", "HISS relaxation of the perfect supercell, and band edges in the primitive cell, in our DFT code (120 atoms): 31 s on one H200.", "r²SCAN in our DFT code: both charges' relaxations, the points of both curves, and the searches for lower electronic states (120 atoms): 1,390 s on 32 vCPUs (AMD EPYC 9755).", "r²SCAN relaxation of the perfect supercell, and band edges in the primitive cell, in our DFT code (120 atoms): 18 s on 32 vCPUs (AMD EPYC)."]}